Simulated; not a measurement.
{"formula": "AuSc3N2", "space_group": "P6_3/mmc", "property": "Bader charges", "method": {"name": "r²SCAN, with Bader's analysis of the density", "program": "our DFT code", "known_error": "In our tests on over 100 crystals, our DFT code's and VASP's mean charges of an element differed by 0.01 e in the median, and by about 0.3 e at most, in perchlorates, where our DFT code's match a calculation with all the electrons."}, "notes": ["Sites are numbered by element in the order of the structure's list, and are given only where an element's atoms differ by 0.05 e or more.", "A Bader charge is not an oxidation state: in a salt it's usually smaller, and in an alloy it also counts how the atoms share the space.", "Our own script averages the atoms' charges, and gives any maximum of the density on a bond between two like atoms of a non-metal or metalloid to those atoms.", "Electrons between the atoms, as in an electride, count as an atom's unless the density has a maximum there.", "The values leave out spin–orbit coupling."], "caution": "The crystal's structure or ground state is in some doubt; see the notes after the results.", "structure": {"cell": {"a": 3.212, "c": 19.154}, "sites": [["Au", "2b", 0, 0, 0.25], ["Sc", "2a", 0, 0, 0], ["Sc", "4f", "1/3", "2/3", 0.1316], ["N", "4f", "1/3", "2/3", 0.5694]], "relaxed_in": "r²SCAN", "starting_structure": "a calculated one from the Open Quantum Materials Database"}, "values": {"mean_charges_e": {"Au": -1.33, "Sc": 1.74, "N": -1.94}, "charges_of_unlike_sites_e": {"Sc1": 1.8, "Sc2": 1.71}, "mean_basin_volumes_Å3": {"Au": 27.5, "Sc": 9.7, "N": 14.4}}, "ground_state": {"method": "r²SCAN", "program": "our DFT code", "energy_above_hull_meV_per_atom": 116, "magnetic_order": "ferromagnetic", "kind_of_order_is_decided_in_this_method": false}, "notes_on_the_results": {"notes": ["The remaining notes are on the crystal's structure and ground state.", "The magnetic order is undecided, since a rougher run with opposed spins, which are slight within the atomic spheres, ended near or below parallel spins and wasn't followed up. DFT often gives a metal weak moments that the real one lacks, so this one's may not be real."]}, "run_times": {"this_property": ["Our DFT code, r²SCAN single point with Bader charges (12 atoms, 675 k-points, spin-polarised): 19 s on 16 vCPUs (Intel Xeon)."]}}